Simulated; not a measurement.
{"formula": "Li3Ce2TiSe6", "space_group": "C2/m", "property": "band gap", "method": {"name": "HSE06, without phonons or spin–orbit coupling", "program": "dft", "known_error": "In our tests on 44 magnetic insulators of 3d metals, HSE06 missed the measured gap, mostly an edge of absorption, by 0.7 eV on average, and was usually too wide."}, "notes": ["Whether the gap is direct is judged in the zone of the magnetic cell, which is twice as large as the crystal's primitive cell and folds its bands.", "HSE06 can hold up moments and open a false gap in a compound that is really a metal, as many with one d electron or a mixed valence are.", "The remaining notes are on the crystal's structure and ground state.", "r²SCAN leaves the 4f electron of trivalent Ce at the Fermi level, which can make an insulator a metal. A partly filled 4f shell has several states in r²SCAN, and a calculation can end in one that is up to 0.1 eV per atom above the lowest.", "r²SCAN can choose the wrong magnetic order, or give one to a crystal that really has none."], "caution": "The crystal's structure or ground state is in some doubt; see the notes after the results.", "structure": {"cell": {"a": 17.839, "b": 4.093, "c": 7.959, "beta": 100.68}, "sites": [["Li", "2a", 0, 0, 0], ["Li", "4i", 0.355, 0, 0.6874], ["Ce", "4i", 0.3347, 0, 0.1834], ["Ti", "2c", 0, 0, 0.5], ["Se", "4i", 0.1507, 0, 0.5482], ["Se", "4i", 0.1634, 0, 0.085], ["Se", "4i", 0.5008, 0, 0.7287]], "relaxed_in": "r²SCAN", "starting_structure": "a calculated one from the Alexandria database"}, "values": {"band_gap_eV": 2.05, "gap_type": "indirect", "least_direct_gap_eV": 2.32}, "ground_state": {"method": "r²SCAN", "program": "dft", "energy_above_hull_meV_per_atom": 41, "band_gap_eV": 0.38, "magnetic_order": "antiferromagnetic"}, "notes_on_the_results": {"notes": ["HSE06's result is from a start with the d or f orbitals filled another way.", "From the usual start a spin shrank or turned over, and the run ended 19 meV per atom higher, with no atom moved.", "The remaining notes are on the crystal's structure and ground state.", "Against the structure on which the magnetic orders were first compared, the lowest one's relaxation strains the crystal by up to 1.1% and shifts atoms by up to 0.12 Å."]}, "run_times": {"this_property": ["HSE06 single point with band energies (24 atoms, 15 k-points, bands at 5 k-points, spin-polarised): 59 min on 16 vCPUs (Intel Xeon).", "HSE06 single point with band energies (24 atoms, 15 k-points, bands at 5 k-points, spin-polarised): 16 min on 32 vCPUs (Intel Xeon).", "PBEsol+U single point, 2 runs (24 atoms, 12 k-points, spin-polarised): 83 s to 2.6 min each on 4 vCPUs (Intel Xeon).", "PBEsol+U search for the lowest filling of the orbitals (24 atoms, 12 k-points, spin-polarised, light settings): 6.8 min on 16 vCPUs (Intel Xeon).", "Together these used 26 vCPU-hours."]}}